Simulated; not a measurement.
{"formula": "Fr2FeF6", "space_group": "I4/mmm", "property": "orbital make-up of the electronic states", "method": {"name": "r²SCAN+U (U = 2.5 eV on Fe), with Löwdin's projections of the states", "program": "our DFT code", "known_error": "In our tests on eleven compounds of Cr to Ni, VASP's U, which acts on other orbitals than our DFT code's, gave the d states 1 to 9 points more of the valence edge, in one made the lowest empty state another band's, and moved the d states' centre up by up to 0.4 eV and the anion's p down by up to 0.6 in the five where those were compared, while another choice of orbitals often changes a share by 10 to 60% of itself."}, "notes": ["Our DFT code projects the states on free atoms' orbitals, made orthogonal by Löwdin's method, and our own script averages over energy, so counts and shares are approximate.", "A shell's centre is the mean energy of the middle 80% of its filled states, over all its element's atoms, and its marks are the means around their 10% and 90% points. Its count includes its share of the bonds, so a formally empty shell has one too.", "What a shell has below the lowest energy that is counted, as in the 2s bands of N, O and F, is left out, so its count can be short.", "Energies are from the valence-band top, and states are counted down to −12 eV. A shell may have gaps between its marks, so its centre is a mean and needn't be a level. Weight in a distant band can pull a mark far out, and the centre too.", "The U lowers the filled states of the shell that it acts on and raises the empty ones, so these figures depend on its size.", "The shares of the highest filled and the lowest empty state are means over any states that are degenerate with them. Those within 0.3 eV can differ, since a flatter band nearby can outweigh that state.", "The rest of the states lies in shells that aren't named, such as most elements' outer s, or in no orbital, as between the atoms. Most metals' empty p shells aren't projected on, so their neighbours' counts and shares take in part of that weight.", "The values leave out spin–orbit coupling.", "The remaining notes are on the crystal's structure and ground state.", "Nearly all the compounds of Fr from which the hull is built are copies of like elements' compounds, so a missing competing phase is likelier than usual.", "In our tests on five chlorides and bromides, the gap in r²SCAN with a U was up to 1.5 eV too narrow. We have tested no fluoride, whose gap may be several eV too narrow.", "r²SCAN+U can choose the wrong magnetic order, or give one to a crystal that really has none.", "With a U, an order of the d orbitals can distort a crystal far more than it really does."], "caution": "The crystal's structure or ground state is in some doubt; see the notes after the results.", "values": {"filled_shells": {"Fe 3d": {"electrons_per_atom": 5.4, "centre_eV": -5.87, "lower_mark_eV": -7.1, "upper_mark_eV": -2.2}, "F 2p": {"electrons_per_atom": 5.6, "centre_eV": -2.57, "lower_mark_eV": -4.8, "upper_mark_eV": -1.4}}, "shares_within_0.3_eV_of_the_valence_band_top_percent": {"F 2p": 73, "Fe 3d": 26, "the rest": 2}, "shares_within_0.3_eV_of_the_conduction_band_bottom_percent": {"F 2p": 58, "Fe 3d": 39, "the rest": 2}, "shares_of_the_highest_filled_state_percent": {"F 2p": 73, "Fe 3d": 25, "the rest": 1}, "shares_of_the_lowest_empty_state_percent": {"F 2p": 57, "Fe 3d": 40, "the rest": 3}, "other_spins_edge_below_the_valence_band_top_eV": 1.16, "other_spins_edge_above_the_conduction_band_bottom_eV": 1.79, "top_and_bottom_have_opposite_spins": false}, "structure": {"cell": {"a": 6.638, "c": 8.746}, "sites": [["Fr", "4d", 0, 0.5, 0.25], ["Fe", "2a", 0, 0, 0], ["F", "4e", 0, 0, 0.2023], ["F", "8h", 0.2007, 0.2007, 0]], "relaxed_in": "r²SCAN+U (U = 2.5 eV on Fe)", "starting_structure": "a guess, made by putting other elements into another crystal's structure, with its cell estimated from like compounds, by learned potentials and a fit to DFT's volumes"}, "ground_state": {"method": "r²SCAN+U", "program": "our DFT code", "energy_above_hull_meV_per_atom": 0, "magnetic_order": "ferromagnetic", "kind_of_order_is_decided_in_this_method": false}, "notes_on_the_results": {"notes": ["The remaining notes are on the crystal's structure and ground state.", "The crystal's relaxation began in space group Fm-3m with 9 atoms in the primitive cell, and didn't keep that symmetry.", "The magnetic order is undecided, since the lowest states are too close to rank with confidence.", "The electrons with a U may settle in several states, and this is the lowest that a search found in this cell."]}, "run_times": {"this_property": ["Our DFT code, r²SCAN+U single point with density of states (9 atoms, 6×6×6 k-mesh, 12×12×12 k-mesh for the density of states, spin-polarised): 33 s on 16 vCPUs (Intel Xeon)."]}}